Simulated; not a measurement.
{"formula": "KSbCl6", "space_group": "C2/c", "property": "relaxed structure and formation energy", "method": {"name": "r²SCAN+rVV10", "program": "dft"}, "notes": ["The values with spin–orbit coupling rest on a further run, with no atom moved. All the others leave it out.", "The hull is built from a list of measured and predicted phases of these elements, in the same method. Most of those were relaxed by a learned potential and then loosely by DFT, which in a few left the potential's cell as it was.", "A label such as Cl1 counts that element's sites, in the structure's order.", "The formation energy is relative to bcc K, rhombohedral Sb and Cl₂ molecules.", "The gap of a halide in r²SCAN+rVV10 is typically 25 to 35% too narrow, by our tests."], "caution": "Some of these results are doubtful; see the notes after them.", "values": {"formation_energy_eV_per_atom": -1.334, "energy_above_hull_meV_per_atom": 0, "cohesive_energy_eV_per_atom": 2.78, "band_gap_eV": 2.39, "gap_is_direct": false, "least_direct_gap_eV": 2.41, "density_g_per_cm3": 2.71, "volume_Å3_per_atom": 28.65, "magnetic_order": "none", "formation_energy_with_spin_orbit_eV_per_atom": -1.33, "band_gap_with_spin_orbit_eV": 2.39, "least_direct_gap_with_spin_orbit_eV": 2.41, "dimensions_of_bonding": 3, "is_polar": false, "nearest_neighbours_Å": {"Sb–Cl": 2.38, "K–Cl": 3.23}, "neighbours": {"K": "10 Cl at 3.23 to 3.49 Å", "Sb": "6 Cl (2 at 2.38 and 4 at 2.40 Å) [SbCl₆ octahedron]", "Cl1": "1 Sb at 2.38 Å and 1 K at 3.25 Å", "Cl2": "1 Sb at 2.40 Å and 2 K at 3.29 and 3.49 Å", "Cl3": "1 Sb at 2.40 Å and 2 K at 3.23 Å"}, "lowest_mixture_of_other_formulas": [{"formula": "SbCl5", "space_group": "P2_1/c", "share_of_atoms": 0.45, "formation_energy_eV_per_atom": -0.907, "structure_is_from": "the Materials Project"}, {"formula": "K2SbCl6", "space_group": "Fm-3m", "share_of_atoms": 0.45, "formation_energy_eV_per_atom": -1.602, "structure_is_by_analogy": true}, {"formula": "KCl3", "space_group": "Pnma", "share_of_atoms": 0.1, "formation_energy_eV_per_atom": -1.281, "structure_is_from": "our own calculations"}], "energy_above_that_mixture_meV_per_atom": -77}, "structure": {"cell": {"a": 9.74, "b": 9.008, "c": 10.451, "beta": 90.98}, "sites": [["K", "4e", 0, 0.5242, 0.25], ["Sb", "4c", 0.25, 0.25, 0], ["Cl", "8f", 0.0188, 0.1922, 0.9422], ["Cl", "8f", 0.1962, 0.2286, 0.2223], ["Cl", "8f", 0.1938, 0.4906, 0.5025]], "relaxed_in": "r²SCAN+rVV10", "before_relaxation": {"source": "a calculated one from the Alexandria database", "space_group": "C2/c", "cell": {"a": 11.323, "b": 8.504, "c": 11.15, "beta": 91.27}, "sites": [["K", "4e", 0, 0.509, 0.25], ["Sb", "4c", 0.25, 0.25, 0], ["Cl", "8f", 0.0702, 0.1661, 0.9004], ["Cl", "8f", 0.1653, 0.1956, 0.1924], ["Cl", "8f", 0.175, 0.4827, 0.5056]]}}, "notes_on_the_results": {"notes": ["DFT reaches this structure both by itself and after a learned potential has taken the relaxation's first steps. No distortion of lower symmetry was looked for, except any that an order of spins or orbitals brings, so the crystal may be unstable against one.", "The crystal's relaxation moved far from the starting structure.", "Another structure of this formula, one from the Materials Project in space group C2/c too, lies 5 meV per atom below the crystal, which counts as a tie, and its volume is about 7% smaller.", "No moments survive from a start with parallel spins.", "The band gap is indirect, from the zone-boundary point k = (0.5, 0.5, 0) to Γ. The least direct gap lies at Γ. Here k is in the reciprocal axes of the conventional cell."], "on_the_method": {"known_error": "On compounds with a large volume per atom in our tests, it missed measured formation enthalpies by 0.06 eV per atom and volumes by 1.7% on average. Its competing phases and elements may have used any of our builds. Put on one zero, their energies agreed within 0.13 meV per atom in nine of ten, but about one magnetic run in fifty ended in another state."}}, "run_times": {"relaxation_and_ground_state": ["The learned potential PET-MAD, first guess at the structure, which DFT may not use (16 atoms): 17 s on 4 vCPUs (AMD EPYC).", "r²SCAN+rVV10 single point, 2 runs (16 atoms): 5 s (24 k-points, spin-polarised) and 9 s (96 k-points) on 16 vCPUs (AMD EPYC).", "r²SCAN+rVV10 single point, 2 runs (16 atoms): 16 s (18 k-points, spin-polarised) and 18 s (16 k-points) on 4 vCPUs (Intel Xeon).", "r²SCAN+rVV10 relaxation, 3 runs (16 atoms): from 5 s (16 k-points, 2 steps) to 10 s (24 k-points, 7 steps) on 16 vCPUs (AMD EPYC), summing to 24 s.", "r²SCAN+rVV10 single point with band energies, 2 runs (16 atoms, 24 k-points): 6 s (bands at 21 k-points) and 16 s (bands at 42 k-points) on 16 vCPUs.", "r²SCAN+rVV10+SOC single point with band energies (16 atoms, 16 k-points, bands at 8 k-points): 15 s on 16 vCPUs (Intel Xeon).", "Together these used 23 vCPU-minutes."]}}